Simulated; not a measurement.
{"formula": "Ba2Cu2Al", "space_group": "R-3m", "property": "Bader charges", "method": {"name": "r²SCAN+rVV10, with Bader's analysis of the density", "program": "our DFT code", "known_error": "In our tests on over 100 crystals, our DFT code's and VASP's mean charges of an element differed by 0.01 e in the median, and by about 0.3 e at most, in perchlorates, where our DFT code's match a calculation with all the electrons."}, "notes": ["A Bader charge is not an oxidation state: in a salt it's usually smaller, and in an alloy it also counts how the atoms share the space.", "Our own script averages the atoms' charges, and gives any maximum of the density on a bond between two like atoms of a non-metal or metalloid to those atoms."], "caution": "Some of these results are doubtful; see the notes after them.", "structure": {"cell": {"a": 4.308, "c": 28.463}, "sites": [["Ba", "6c", 0, 0, 0.4284], ["Cu", "6c", 0, 0, 0.3205], ["Al", "3a", 0, 0, 0]], "relaxed_in": "r²SCAN+rVV10", "starting_structure": "a calculated one from the Alexandria database"}, "values": {"mean_charges_e": null}, "ground_state": {"method": "r²SCAN+rVV10", "program": "our DFT code", "energy_above_hull_meV_per_atom": 2, "magnetic_order": "ferromagnetic", "kind_of_order_is_decided_in_this_method": false}, "notes_on_the_results": {"notes": ["A run for this analysis departs from the ground state's: a moment differs by 0.35 μB. So one of the two isn't converged, or they are in different states. For that reason its figures, which follow, don't count as the crystal's values.", "Bader charges, in e, as each element's mean: Cu −1.12 and Al +0.92.", "The density has maxima away from the nuclei, whose 0.23 electrons per formula unit belong to no atom.", "Some are so faint that a small change of the density could remove them. Ba has +0.77 e with them and about +0.66 without, so its charge is not settled.", "The atoms' regions have mean volumes, in Å³, of: Ba 43.0, Cu 21.9 and Al 15.8. They leave out 4% of the cell, where the density is under 0.001 electrons per bohr³ or belongs to no atom.", "The remaining notes are on the crystal's structure and ground state.", "The magnetic order is undecided, since no order with opposed spins was tried. DFT often gives a metal weak moments that the real one lacks, so this one's may not be real."]}, "run_times": {"this_property": ["Our DFT code, r²SCAN+rVV10 single point with Bader charges (5 atoms, 722 k-points, spin-polarised): 32 s on 16 vCPUs (AMD EPYC)."]}}